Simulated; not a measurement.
{"formula": "Ba3SnS4", "space_group": "Pm-3m", "property": "orbital make-up of the electronic states", "method": {"name": "r²SCAN+rVV10, with Löwdin's projections of the states", "program": "our DFT code", "known_error": "In our tests on 61 crystals, our DFT code and VASP agreed within 0.05 eV on a centre and 1 point on a share nine times in ten, but another choice of orbitals often changes a share by 10 to 60% of itself, and typically moves a centre by 0.1 eV, or by 0.3 for an early metal's d and 0.7 for a metal's p."}, "notes": ["Our DFT code projects the states on free atoms' orbitals, made orthogonal by Löwdin's method, and our own script averages over energy, so counts and shares are approximate.", "A shell's centre is the mean energy of the middle 80% of its filled states, over all its element's atoms, and its marks are the means around their 10% and 90% points. Its count includes its share of the bonds, so a formally empty shell has one too.", "Energies are from the valence-band top, and states are counted down to −17 eV. A shell may have gaps between its marks, so its centre is a mean and needn't be a level. Weight in a distant band can pull a mark far out, and the centre too.", "The shares of the highest filled and the lowest empty state are means over any states that are degenerate with them. Those within 0.3 eV can differ, since a flatter band nearby can outweigh that state.", "The rest of the states lies in shells that aren't named, such as most elements' outer s, or in no orbital, as between the atoms. Most metals' empty p shells aren't projected on, so their neighbours' counts and shares take in part of that weight.", "The empty d shell of Ba is projected on for the shares, and not for the counts.", "The d shell of Ba is wide enough to take in part of the neighbours' states, so its weight in the filled states can be too high.", "These states are calculated without spin–orbit coupling, which would split Ba 5p and Sn 5p.", "The remaining notes are on the crystal's structure and ground state.", "With spin–orbit coupling a gap in r²SCAN+rVV10 is usually too narrow, so it needn't be nearer the real one than the gap without."], "caution": "The crystal's structure or ground state is in some doubt; see the notes after the results.", "values": {"filled_shells": {"Ba 5p": {"electrons_per_atom": 6.0, "centre_eV": -12.3, "lower_mark_eV": -13.2, "upper_mark_eV": -10.9}, "Sn 5s": {"electrons_per_atom": 1.9, "centre_eV": -6.09, "lower_mark_eV": -7.6, "upper_mark_eV": -1.2}, "Sn 5p": {"electrons_per_atom": 1.7, "centre_eV": null, "lower_mark_eV": null, "upper_mark_eV": -1.5}, "S 3p": {"electrons_per_atom": 5.3, "centre_eV": -1.87, "lower_mark_eV": -3.2, "upper_mark_eV": -1.2}}, "shares_within_0.3_eV_of_the_valence_band_top_percent": {"S 3p": 42, "Sn 5s": 32, "Ba 5d": 12, "Sn 5p": 12, "the rest": 2}, "shares_within_0.3_eV_of_the_conduction_band_bottom_percent": {"Sn 5p": 83, "S 3p": 5, "Ba 5d": 1, "the rest": 11}, "shares_of_the_highest_filled_state_percent": {"S 3p": 49, "Sn 5s": 38, "Ba 5d": 14}, "shares_of_the_lowest_empty_state_percent": {"Sn 5p": 88, "the rest": 12}}, "structure": {"cell": {"a": 6.264}, "sites": [["Ba", "3c", 0, 0.5, 0.5], ["Sn", "1a", 0, 0, 0], ["S", "1b", 0.5, 0.5, 0.5], ["S", "3d", 0.5, 0, 0]], "relaxed_in": "r²SCAN+rVV10", "starting_structure": "a calculated one from the Materials Project"}, "ground_state": {"method": "r²SCAN+rVV10", "program": "our DFT code", "energy_above_hull_meV_per_atom": 85, "magnetic_order": "none"}, "notes_on_the_results": {"notes": ["Part of Sn 5p lies far down, among the s bands, which pull its lower mark down to −9.7 eV, and can pull its centre too, which comes out at −3.16 eV, so neither is given as a value.", "The highest energy at which Ba 5p holds most of the states is −12.08 eV, with no empty range between that and the next filled states.", "The remaining notes are on the crystal's structure and ground state.", "Another structure of this formula, one from OQMD in space group Pmm2, lies 33 meV per atom below the crystal.", "At its size, the gap in r²SCAN+rVV10 is typically 20 to 40% too narrow, by our tests, and can be under half the real one."]}, "run_times": {"this_property": ["Our DFT code, r²SCAN+rVV10 single point with density of states, 2 runs (8 atoms, 4×4×4 k-mesh, 9×9×9 k-mesh for the density of states): 5 to 19 s each on 16 vCPUs.", "Of these, the runs added for the analysis of the shells (methods run: r²SCAN+rVV10) used 80 vCPU-seconds.", "Of these, the runs added for the analysis of the band edges (methods run: r²SCAN+rVV10) used 5.1 vCPU-minutes.", "A calculation may also rest on runs that weren't added for it."]}}